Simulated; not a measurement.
{"formula": "V3Mn4Ga", "space_group": "Pmmm", "property": "relaxed structure and formation energy", "method": {"name": "r²SCAN", "program": "dft", "known_error": "On magnetic metals in our tests, it missed measured formation enthalpies by 0.08 eV per atom and volumes by 2% on average. Its competing phases and elements may have used any of our builds. Put on one zero, their energies agreed within 0.13 meV per atom in nine of ten, but about one magnetic run in fifty ended in another state."}, "notes": ["A learned potential took the relaxation's first steps, and DFT finished it. No distortion of lower symmetry was looked for, except any that an order of spins or orbitals brings, so the crystal may be unstable against one.", "The hull is built from a list of measured and predicted phases of these elements, in the same method. Most of those were relaxed by a learned potential and then loosely by DFT, which in a few left the potential's cell as it was.", "In our tests the cohesive energies of 22 transition metals missed by 0.4 eV per atom on average, and a compound carries its elements' errors in proportion.", "The states at the Fermi level are averaged over about 0.1 eV.", "A label such as V1 counts that element's sites, in the structure's order.", "The formation energy is relative to bcc V, antiferromagnetic δ-Mn (lower in r²SCAN than its usual form) and α-Ga.", "Our list of phases has no other structure of this formula, so none was compared.", "r²SCAN can give a metal moments that are too large, or that the real one lacks, and can choose the wrong order.", "r²SCAN's large moments on V or Mn made several metals' volumes over 5% too large in our tests."], "values": {"formation_energy_eV_per_atom": -0.265, "energy_above_hull_meV_per_atom": 4, "cohesive_energy_eV_per_atom": 3.99, "band_gap_eV": 0.0, "states_at_fermi_level_per_eV_per_atom": 0.41, "unenhanced_sommerfeld_coefficient_mJ_per_K2_per_mol_of_atoms": 0.96, "density_g_per_cm3": 6.76, "volume_Å3_per_atom": 13.58, "magnetic_order": "ferrimagnetic", "kind_of_order_is_decided_in_this_method": true, "net_moment_μB_per_formula_unit": 4.23, "dimensions_of_bonding": 3, "is_polar": false, "nearest_neighbours_Å": {"V–Mn": 2.56, "Mn–Ga": 2.6}, "neighbours": {"V1": "8 Mn (4 at 2.58 and 4 at 2.60 Å) and 6 V (4 at 3.02 and 2 at 3.05 Å)", "V2": "8 Mn (2 at 2.56, 4 at 2.60 and 2 at 2.64 Å), 2 Ga at 2.95 Å and 4 V (2 at 3.02 and 2 at 3.05 Å)", "Mn1": "8 V (4 at 2.60 and 4 at 2.64 Å) and 6 Mn (4 at 2.97 and 2 at 3.05 Å)", "Mn2": "4 V at 2.56 Å, 4 Ga at 2.60 Å and 6 Mn (4 at 3.01 and 2 at 3.05 Å)", "Mn3": "6 V (2 at 2.58 and 4 at 2.60 Å), 2 Ga at 2.63 Å and 6 Mn (2 at 2.97, 2 at 3.01 and 2 at 3.05 Å)", "Ga": "8 Mn (4 at 2.60 and 4 at 2.63 Å), 4 V at 2.95 Å and 2 Ga at 3.05 Å"}, "lowest_mixture_of_other_formulas": [{"formula": "V5Mn6Ga", "space_group": "Immm", "share_of_atoms": 0.75, "formation_energy_eV_per_atom": -0.256, "structure_is_from": "Alexandria"}, {"formula": "Mn2VGa", "space_group": "Fm-3m", "share_of_atoms": 0.25, "formation_energy_eV_per_atom": -0.311, "structure_is_from": "the Materials Project"}], "energy_above_that_mixture_meV_per_atom": 4}, "structure": {"cell": {"a": 3.046, "b": 4.223, "c": 8.448}, "sites": [["V", "1a", 0, 0, 0], ["V", "2r", 0, 0.5, 0.2559], ["Mn", "1f", 0.5, 0.5, 0], ["Mn", "1h", 0.5, 0.5, 0.5], ["Mn", "2s", 0.5, 0, 0.2466], ["Ga", "1c", 0, 0, 0.5]], "relaxed_in": "r²SCAN", "before_relaxation": {"source": "a calculated one from the Alexandria database", "space_group": "Pmmm", "cell": {"a": 2.919, "b": 4.074, "c": 8.14}, "sites": [["V", "1a", 0, 0, 0], ["V", "2r", 0, 0.5, 0.2553], ["Mn", "1f", 0.5, 0.5, 0], ["Mn", "1h", 0.5, 0.5, 0.5], ["Mn", "2s", 0.5, 0, 0.2418], ["Ga", "1c", 0, 0, 0.5]]}}, "run_times": {"relaxation_and_ground_state": ["The learned potential PET-OMat, first guess at the structure, which DFT may not use (8 atoms): 13 s on 4 vCPUs (AMD EPYC).", "r²SCAN single point (8 atoms, 96 k-points, spin-polarised): 39 s on 4 vCPUs (AMD EPYC).", "r²SCAN relaxation, 3 runs (spin-polarised): from 17 s (8 atoms, 800 k-points, 4 steps) to 65 s (16 atoms, 192 k-points, 11 steps) on 16 vCPUs (AMD EPYC), summing to 1.7 min.", "r²SCAN single point, 29 runs (8 atoms, spin-polarised, light settings): from 15 s to 44 s (both of those: 288 k-points) on 4 vCPUs (AMD EPYC), summing to 13 min.", "r²SCAN single point, 22 runs (spin-polarised): from 11 s to 65 s (both of those: 16 atoms, 144 k-points, light settings) on 16 vCPUs, summing to 9.4 min.", "r²SCAN single point with band energies (8 atoms, 800 k-points, bands at 342 k-points, spin-polarised): 23 s on 16 vCPUs (Intel Xeon).", "Together these used 4.0 vCPU-hours."]}}